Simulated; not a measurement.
{"formula": "NaLaCdTe3", "space_group": "Cmcm", "property": "relaxed structure and formation energy", "method": {"name": "r²SCAN+rVV10", "program": "dft"}, "notes": ["A learned potential took the relaxation's first steps, and DFT finished it. No distortion of lower symmetry was looked for, except any that an order of spins or orbitals brings, so the crystal may be unstable against one.", "The values with spin–orbit coupling rest on a further run, with no atom moved. All the others leave it out.", "The hull is built from a list of measured and predicted phases of these elements, in the same method. Most of those were relaxed by a learned potential and then loosely by DFT, which in a few left the potential's cell as it was.", "A label such as Te1 counts that element's sites, in the structure's order.", "The formation energy is relative to bcc Na, double hcp La, hcp Cd and trigonal Te.", "Our list of phases has no other structure of this formula, so none was compared.", "The gap in r²SCAN+rVV10 is typically 20 to 30% too narrow, by our tests.", "With spin–orbit coupling a gap in r²SCAN+rVV10 is usually too narrow, so it needn't be nearer the real one than the gap without."], "values": {"formation_energy_eV_per_atom": -1.212, "energy_above_hull_meV_per_atom": 56, "cohesive_energy_eV_per_atom": 3.58, "band_gap_eV": 1.92, "gap_is_direct": true, "least_direct_gap_eV": 1.92, "density_g_per_cm3": 5.41, "volume_Å3_per_atom": 33.6, "magnetic_order": "none", "formation_energy_with_spin_orbit_eV_per_atom": -1.207, "band_gap_with_spin_orbit_eV": 1.7, "least_direct_gap_with_spin_orbit_eV": 1.7, "dimensions_of_bonding": 3, "is_polar": false, "nearest_neighbours_Å": {"Cd–Te": 2.8, "La–Te": 3.21, "Na–Te": 3.4}, "neighbours": {"Na": "6 Te (2 at 3.40 and 4 at 3.42 Å) [NaTe₆ trigonal prism]", "La": "6 Te (4 at 3.21 and 2 at 3.33 Å) and 4 Cd at 3.80 Å [LaTe₆ octahedron]", "Cd": "4 Te (2 at 2.80 and 2 at 2.86 Å), 2 Na at 3.80 Å and 4 La at 3.80 Å [CdTe₄ tetrahedron, angles 104 to 112°]", "Te1": "2 Cd at 2.86 Å (104° apart), 2 La at 3.33 Å and 2 Na at 3.40 Å", "Te2": "1 Cd at 2.80 Å, 2 La at 3.21 Å and 2 Na at 3.42 Å"}, "lowest_mixture_of_other_formulas": [{"formula": "NaLaTe2", "space_group": "R-3m", "share_of_atoms": 0.667, "formation_energy_eV_per_atom": -1.645, "structure_is_by_analogy": true}, {"formula": "CdTe", "space_group": "F-43m", "share_of_atoms": 0.333, "formation_energy_eV_per_atom": -0.517, "structure_is_from": "the Materials Project"}], "energy_above_that_mixture_meV_per_atom": 56}, "structure": {"cell": {"a": 4.524, "b": 14.689, "c": 12.138}, "sites": [["Na", "4c", 0, 0.2342, 0.25], ["La", "4a", 0, 0, 0], ["Cd", "4c", 0, 0.5267, 0.25], ["Te", "4c", 0, 0.9071, 0.25], ["Te", "8f", 0, 0.3554, 0.5689]], "relaxed_in": "r²SCAN+rVV10", "before_relaxation": {"source": "a calculated one from the Open Quantum Materials Database", "space_group": "Cmcm", "cell": {"a": 4.511, "b": 14.855, "c": 12.09}, "sites": [["Na", "4c", 0, 0.2343, 0.25], ["La", "4a", 0, 0, 0], ["Cd", "4c", 0, 0.5289, 0.25], ["Te", "4c", 0, 0.908, 0.25], ["Te", "8f", 0, 0.3544, 0.5661]]}}, "notes_on_the_results": {"notes": ["Through its 6 Te, Na shares faces with 2 Na, edges with 2 La and 3 Cd, and corners with 8 La and 2 Cd. Through its 6 Te, La shares edges with 2 Na, 2 La and 4 Cd, and corners with 8 Na and 2 La (La–Te–La 132°). Through its 4 Te, Cd shares edges with 3 Na and 4 La, and corners with 2 Na and 2 Cd (Cd–Te–Cd 104°).", "No moments survive from a start with parallel spins.", "The band gap is direct, at Γ. The conduction bands are as low at the zone-boundary point k = (0, 1, 0), to within 0.01 eV. Here k is in the reciprocal axes of the conventional cell."], "on_the_method": {"known_error": "On compounds with a large volume per atom in our tests, it missed measured formation enthalpies by 0.06 eV per atom and volumes by 1.7% on average. Its competing phases and elements may have used any of our builds. Put on one zero, their energies agreed within 0.13 meV per atom in nine of ten, but about one magnetic run in fifty ended in another state."}}, "run_times": {"relaxation_and_ground_state": ["The learned potential PET-MAD, first guess at the structure, which DFT may not use (12 atoms): 14 s on 4 vCPUs (AMD EPYC).", "r²SCAN+rVV10 single point, 3 runs (12 atoms): from 11 s (20 k-points) to 29 s (24 k-points, spin-polarised) on 4 vCPUs (Intel Xeon), summing to 64 s.", "r²SCAN+rVV10 relaxation (12 atoms, 24 k-points, 5 steps): 32 s on 4 vCPUs (Intel Xeon).", "r²SCAN+rVV10 single point with band energies (12 atoms, 24 k-points, bands at 62 k-points): 16 s on 16 vCPUs (Intel Xeon).", "r²SCAN+rVV10 single point with band energies, 2 runs (12 atoms, 24 k-points): 19 s (bands at 7 k-points) and 32 s (bands at 23 k-points) on 4 vCPUs (Intel Xeon).", "r²SCAN+rVV10+SOC single point with band energies, 2 runs (12 atoms, 20 k-points): 13 s (with a search for the band edges over many further k-points) and 24 s (bands at 9 k-points) on 16 vCPUs.", "Together these used 25 vCPU-minutes."]}}